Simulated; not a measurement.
{"formula": "VB2", "space_group": "P6/mmm", "property": "relaxed structure and ground state", "method": {"name": "PBEsol", "program": "dft", "in_general": "The crystal is relaxed with density functional theory in a plane-wave PAW code, using PBEsol, a GGA functional, with spin. DFT starts from a learned potential's guess (PET-MAD or PET-OMat) where that lies near the starting structure, and from the starting structure too where the guess goes far. A few collinear magnetic orders are tried wherever a moment survives, and the relaxation keeps the starting symmetry unless such an order lowers it. All this is at 0 K, for perfectly ordered crystals, without zero-point energy, spin–orbit coupling, a Hubbard U or long-range dispersion forces."}, "structure": {"cell": {"a": 2.981, "c": 2.986}, "sites": [["V", "1a", 0, 0, 0], ["B", "2d", "1/3", "2/3", 0.5]], "relaxed_in": "PBEsol", "starting_structure": "a measured one from the Crystallography Open Database", "before_relaxation": {"space_group": "P6/mmm", "cell": {"a": 2.998, "c": 3.056}, "sites": [["V", "1a", 0, 0, 0], ["B", "2d", "1/3", "2/3", 0.5]]}}, "values": {"volume_Å3_per_atom": 7.66, "density_g_per_cm3": 5.24, "formation_energy_eV_per_atom": -0.798, "band_gap_eV": 0.0, "magnetic_order": "none"}, "measured": ["Measured at 295 K: a = 2.998 Å and c = 3.056 Å (Terlan et al., Acta Crystallographica B, 2015; COD 2107290). The relaxed volume is 3.4% smaller."], "notes_on_the_results": {"notes": ["Relaxed VB₂: space group P6/mmm, 3 atoms in the primitive cell, 7.66 Å³ per atom, 5.24 g/cm³", "Neighbours: V has 12 B at 2.28 Å and 8 V (6 at 2.98 and 2 at 2.99 Å). B has 3 B at 1.72 Å and 6 V at 2.28 Å.", "Formation energy: −0.798 eV per atom, from bcc V (space group Im-3m) and α-rhombohedral B (space group R-3m).", "Magnetism: no moments. No lower state came from starting with parallel or opposed spins.", "Band gap (PBEsol): none, so it is a metal. The density of states at the Fermi level, averaged over about 0.1 eV, is 0.40 per eV per atom."]}, "run_times": {"this_calculation": ["PBEsol single point, 8 runs: from 1 s (3 atoms, 12×12×12 k-mesh, light settings) to 4 s (6 atoms, 864 k-points, spin-polarised, light settings) on 4 vCPUs (AMD EPYC), summing to 19 s.", "PBEsol relaxation, 2 runs (3 atoms): 3 s (1,764 k-points, 5 steps) and 11 s (22×22×22 k-mesh, 4 steps) on 4 vCPUs (AMD EPYC).", "PBEsol single point with band energies (3 atoms, 13×13×13 k-mesh, bands at 632 k-points): 2 s on 4 vCPUs (AMD EPYC).", "Together these used 2.3 vCPU-minutes."]}}